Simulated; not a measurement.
{"formula": "EuPdGa3", "space_group": "Cmcm", "property": "magnetic ground state among collinear orders", "method": {"name": "r²SCAN", "program": "dft", "known_error": "On compounds whose moments are Eu's in our tests, it told rightly whether a magnet has a net moment or is an antiferromagnet in 40 of 65, gave a net moment to 25 of the 51 antiferromagnets, and gave moments to all 6 that have no magnetic order. Its competing phases and elements may have used one too. Put on one zero, their energies agreed within 0.13 meV per atom in nine of ten, but about one magnetic run in fifty ended in another state."}, "notes": ["The moments are spins alone, and a site's is that within a sphere whose radius is about 0.4 of its atom's shortest bond.", "r²SCAN puts Eu's filled 4f levels too high, which narrows the gap of a compound of divalent Eu or closes it, and its volume can be 5% too small.", "r²SCAN can choose the wrong magnetic order in a metal."], "caution": "Some of these results are doubtful; see the notes after them.", "values": {"magnetic_order": "antiferromagnetic", "kind_of_order_is_decided_in_this_method": true, "net_moment_μB_per_formula_unit": 0.0, "site_moments_μB": {"Eu": [6.76, -6.76]}, "list_of_orders": [{"order": "the ground state's order (spins opposed in all of the Eu–Eu pairs at 4.36 Å and all at 5.65 Å)", "energy_meV_per_magnetic_atom": -19.6}, {"order": "spins opposed in half of the Eu–Eu pairs at 4.36 Å and half at 5.65 Å", "energy_meV_per_magnetic_atom": -14.7}, {"order": "spins opposed in half of the Eu–Eu pairs at 4.36 Å and all at 5.65 Å", "energy_meV_per_magnetic_atom": -13.2}, {"order": "spins opposed in half of the Eu–Eu pairs at 4.36 Å and none at 5.65 Å", "energy_meV_per_magnetic_atom": -10.7}, {"order": "parallel spins", "energy_meV_per_magnetic_atom": 0}]}, "structure": {"cell": {"a": 6.381, "b": 10.347, "c": 5.882}, "sites": [["Eu", "4c", 0, 0.2331, 0.25], ["Pd", "4c", 0, 0.9026, 0.25], ["Ga", "4c", 0, 0.663, 0.25], ["Ga", "8e", 0.2833, 0, 0]], "relaxed_in": "r²SCAN", "starting_structure": "a calculated one from the Materials Project"}, "measured": ["The measured magnetic order is antiferromagnetic, by magnetic susceptibility, at low temperature (Seidel et al., Zeitschrift für Naturforschung B, 2014).", "A real order can be non-collinear, or repeat over a longer distance than any of the few arrangements that are calculated."], "ground_state": {"method": "r²SCAN", "program": "dft", "energy_above_hull_meV_per_atom": 0}, "notes_on_the_results": {"notes": ["By their coarse meshes of k-points, the list's energies can be several meV off.", "Learned potentials relaxed some other structures of this formula and put them higher, and DFT didn't calculate them, so one may still be lower.", "Spins are opposed in all of the Eu–Eu pairs at 4.35 Å and in all at 5.65 Å. The spins form alternating (001) layers, 2.9 Å apart.", "This is the lowest state found from nine collinear starts. The list's distances and energies, per Eu, are from rougher runs with fewer k-points, on the structure relaxed from parallel spins. With the two compared states relaxed and with the full k-points, this state lies 18.6 meV per Eu below parallel spins. The list leaves out further states, from −10.0 up."]}}